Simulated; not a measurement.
{"material": "amorphous Ge₄₀Si₁₃Se₄₇", "family": "selector and phase-change alloys", "design": {"base": "Se", "second": "Si", "second_percent": 13, "third": "Ge", "third_percent": 40, "fourth": null, "fourth_percent": 0}, "nominal_atomic_percent": {"Ge": 40.0, "Se": 47.0, "Si": 13.0}, "method": "One cell of this glass, which learned potentials quenched from the melt and DFT then relaxed. One cell's values scatter about the glass's. The melts were cooled under a load, which was chosen to bring six trial glasses near their measured densities. So fast a quench leaves more disorder than a real glass has, and the composition may really crystallise or unmix. VASP then calculated the cells in r²SCAN+rVV10 at one k-point, without spin. A cell counts as relaxed if no force is over 0.15 eV/Å. A learned potential proposes how the ions follow a strain or a field, and directions in which it slides are pinned. That can leave one cell's modulus a fifth too high. The moduli are Voigt's averages, an upper bound. Neighbours are counted within 0.4 Å of the sum of their covalent radii but not across four-membered rings, and their means are over the atoms. The mean bond length averages each kind of bond's median. The formation energy is from the elements' crystals and molecules, whose runs had their own cutoff and k-meshes, with no correction. The electrons' responses are plain r²SCAN's. The spectrum is of independent electrons on a finer mesh, with the empty bands raised by HSE06's shift. Tauc's line is fitted where α is 100,000 to 400,000 per cm. The index is at 1550 nm, from that spectrum alone. The index leaves out the defects' absorption, below the Tauc gap or under 0.25 eV in r²SCAN. A nearly gapless cell's index can be a fifth from the others'.", "check_against_measurements": {"summary": "Against measurements on chalcogenide films and glasses, this method's mean error, and its root-mean-square error in a change, were: density 3% low and 4% (32 cases, and 1 with no value); Young's modulus 14% low and 20% (32 cases); index 7% high and 11% (18 cases); dielectric constant κ 4% high and 24% (8 cases, and 2 with no value); Tauc gap 22% low and 29% (27 cases). Over amorphous materials of all sorts, they were 1% high and 2% for 50 bond lengths, and 1% high and 13% for 53 coordination numbers. Between like materials the Tauc gap did no better than predicting no change. There were too few cases to judge dielectric constant κ. No formation energy or thermal conductivity was compared.", "properties": {"density": {"bar": "met", "least_change_taken_as_resolved": "10%"}, "Young's modulus": {"bar": "missed, with an error in a change of 20%, against a bar of 13% and 44% for predicting no change", "least_change_taken_as_resolved": "22%"}, "refractive index": {"bar": "missed, with an error in a change of 11%, against a bar of 3.5% and 22% for predicting no change", "least_change_taken_as_resolved": "13%"}, "mean bond length": {"bar": "missed, with an error in a change of 2.7% among films, against a bar of 2% and 22% for predicting no change", "least_change_taken_as_resolved": "4%"}, "mean coordination number": {"bar": "missed, with an error in a change of 13% (15% among films), against a bar of 10% and 69% for predicting no change", "least_change_taken_as_resolved": "17%"}}, "failed": {"Tauc gap, between like materials": "an error in a change of 29%, against a bar of 9% and 24% for predicting no change"}}, "atoms_in_the_cell": {"Ge": 40, "Se": 47, "Si": 13}, "density_g_per_cm3": 4.438, "youngs_modulus_gpa": 34.733, "mean_coordination": 3.06, "mean_bond_length_angstrom": 2.433, "formation_energy_ev_per_atom": -0.171, "static_dielectric_constant": 15.428, "refractive_index": 3.222, "tauc_gap_ev": 1.171, "bulk_modulus_gpa": 24.799, "shear_modulus_gpa": 13.711, "electronic_dielectric_constant": 9.85, "hse06_gap_between_levels_at_gamma_ev": 0.975, "failures": [], "structure_from_the_learned_potential": {"cubic_cell_side_angstrom": 13.794, "positions_angstrom": {"Ge": [[1.093, 3.072, 3.202], [5.078, 9.458, 8.183], [2.133, 1.11, 8.668], [6.889, 4.852, 2.795], [0.753, 1.118, 6.564], [1.091, 4.732, 10.067], [7.731, 10.95, 12.376], [13.104, 4.284, 0.282], [9.12, 7.306, 3.933], [6.822, 5.489, 7.606], [1.327, 2.907, 0.674], [2.111, 1.202, 4.412], [8.94, 4.853, 4.305], [3.877, 13.421, 12.591], [1.635, 10.35, 12.274], [4.929, 3.129, 11.244], [3.399, 7.272, 10.421], [9.351, 3.279, 13.555], [11.225, 3.087, 1.307], [10.881, 9.208, 12.715], [8.63, 4.002, 6.612], [5.669, 7.183, 2.882], [2.92, 4.73, 2.903], [10.734, 3.515, 8.108], [6.804, 12.81, 1.259], [8.979, 3.38, 10.267], [7.039, 3.754, 0.542], [2.049, 1.394, 12.538], [4.734, 1.172, 4.562], [13.336, 11.551, 8.718], [6.999, 8.342, 4.553], [1.422, 12.887, 9.944], [3.248, 7.108, 3.474], [6.58, 7.889, 6.938], [2.615, 2.74, 10.481], [1.859, 11.849, 5.39], [12.859, 2.902, 6.61], [5.018, 2.393, 13.661], [5.295, 5.545, 10.965], [2.103, 9.24, 2.667]], "Se": [[7.413, 5.843, 9.886], [0.418, 13.544, 12.059], [5.08, 9.103, 10.519], [13.549, 9.789, 0.034], [3.072, 4.573, 0.494], [11.167, 5.943, 8.119], [0.687, 9.613, 4.763], [4.931, 3.723, 3.913], [9.484, 1.58, 11.936], [10.137, 11.771, 12.938], [9.949, 5.212, 12.132], [8.354, 8.525, 11.962], [2.804, 10.245, 7.71], [6.611, 1.942, 9.931], [12.872, 3.305, 10.545], [13.159, 6.279, 4.792], [9.791, 11.974, 6.646], [13.457, 12.776, 6.449], [10.603, 1.428, 4.691], [8.344, 12.034, 9.989], [7.427, 10.63, 4.056], [4.695, 4.374, 7.707], [6.059, 11.517, 7.47], [13.517, 6.404, 1.361], [7.337, 1.952, 6.353], [10.807, 11.819, 3.024], [1.215, 13.045, 3.02], [3.753, 12.381, 10.482], [9.391, 7.098, 1.447], [3.305, 6.977, 5.903], [4.649, 0.186, 2.152], [4.205, 0.663, 7.471], [6.238, 0.141, 12.833], [0.857, 4.419, 7.505], [6.267, 5.844, 13.288], [3.397, 11.399, 0.151], [2.553, 7.925, 12.852], [10.804, 8.801, 4.736], [8.155, 0.939, 2.133], [11.348, 9.692, 10.294], [8.541, 8.697, 8.096], [11.746, 13.303, 9.573], [11.854, 0.798, 1.219], [5.985, 8.876, 1.129], [12.89, 7.035, 11.452], [4.027, 10.573, 3.651], [0.218, 8.016, 8.002]], "Si": [[8.192, 10.92, 7.91], [10.824, 3.478, 3.619], [0.281, 7.634, 13.327], [12.215, 4.902, 11.984], [7.598, 7.673, 0.154], [10.252, 0.219, 2.755], [5.702, 2.334, 7.879], [12.959, 3.995, 4.444], [9.599, 10.754, 4.686], [1.832, 8.584, 6.495], [3.248, 12.215, 2.323], [10.551, 11.753, 10.652], [13.166, 6.139, 7.076]]}}, "structure_relaxed_by_dft": {"cubic_cell_side_angstrom": 13.773, "positions_angstrom": {"Ge": [[1.104, 2.952, 3.356], [5.038, 9.504, 8.102], [2.18, 1.174, 8.744], [6.823, 4.86, 2.805], [0.804, 1.301, 6.701], [1.091, 4.758, 10.181], [7.796, 11.014, 12.372], [13.134, 4.246, 0.34], [9.078, 7.288, 3.918], [6.792, 5.528, 7.635], [1.344, 2.767, 0.781], [2.146, 1.192, 4.649], [8.893, 4.853, 4.328], [3.907, 13.303, 12.46], [1.677, 10.342, 12.091], [4.946, 3.116, 11.288], [3.354, 7.251, 10.312], [9.311, 3.317, 13.605], [11.197, 3.119, 1.377], [10.991, 9.22, 12.649], [8.615, 4.056, 6.668], [5.6, 7.167, 2.868], [2.905, 4.651, 3.0], [10.684, 3.568, 8.202], [6.702, 12.762, 1.289], [8.951, 3.425, 10.32], [6.959, 3.748, 0.561], [2.08, 1.294, 12.577], [4.648, 1.161, 4.652], [13.325, 11.584, 8.54], [6.952, 8.319, 4.533], [1.432, 12.862, 9.845], [3.176, 7.053, 3.493], [6.522, 7.906, 6.915], [2.604, 2.728, 10.576], [1.765, 12.304, 4.925], [12.822, 2.984, 6.794], [4.965, 2.321, 13.687], [5.246, 5.547, 10.95], [2.0, 9.139, 2.637]], "Se": [[7.376, 5.918, 9.906], [0.479, 13.372, 12.032], [5.13, 9.0, 10.409], [13.587, 9.788, 13.749], [3.083, 4.476, 0.583], [11.156, 6.014, 8.19], [0.613, 9.523, 4.678], [4.96, 3.735, 4.025], [9.497, 1.615, 12.0], [10.253, 11.801, 12.875], [9.918, 5.246, 12.193], [8.373, 8.575, 11.971], [2.86, 10.339, 7.532], [6.591, 1.931, 9.922], [12.836, 3.286, 10.57], [13.18, 6.254, 4.842], [9.853, 11.922, 6.626], [13.438, 12.958, 6.344], [10.577, 1.419, 4.73], [8.381, 12.039, 9.956], [7.396, 10.608, 4.047], [4.67, 4.389, 7.736], [6.121, 11.527, 7.396], [13.548, 6.41, 1.35], [7.347, 1.979, 6.369], [10.749, 11.812, 3.004], [1.024, 12.498, 2.438], [3.745, 12.212, 10.364], [9.346, 6.967, 1.45], [3.294, 6.983, 5.922], [4.528, 0.082, 2.151], [4.217, 0.65, 7.476], [6.236, 0.146, 12.804], [0.871, 4.511, 7.613], [6.221, 5.86, 13.265], [3.572, 11.215, 13.711], [2.597, 7.872, 12.746], [10.775, 8.761, 4.685], [8.024, 0.905, 2.295], [11.412, 9.708, 10.214], [8.548, 8.67, 8.033], [11.745, 13.355, 9.477], [11.765, 0.807, 1.253], [5.984, 8.87, 1.138], [12.902, 6.987, 11.429], [3.98, 10.473, 3.53], [0.256, 8.124, 7.995]], "Si": [[8.225, 10.894, 7.889], [10.811, 3.481, 3.696], [0.342, 7.626, 13.272], [12.187, 4.878, 12.027], [7.596, 7.67, 0.142], [10.159, 0.237, 2.791], [5.694, 2.346, 7.873], [12.937, 3.969, 4.582], [9.571, 10.721, 4.667], [1.818, 8.654, 6.385], [3.174, 12.01, 2.098], [10.617, 11.774, 10.583], [13.158, 6.224, 7.14]]}}, "run_times": ["melt and quench on a learned NEP in LAMMPS, and an anneal on PET-MAD-S 1.6, 6 runs (100 atoms): 1,216 to 1,258 s each on 4 vCPUs (AMD EPYC).", "r²SCAN+rVV10 relaxation in VASP, 6 runs (100 atoms): 471 to 1,931 s each on 16 vCPUs (AMD EPYC).", "r²SCAN response to a field in VASP, 4 runs (100 atoms): 1,282 to 2,447 s each on 16 vCPUs (AMD EPYC, Intel Xeon).", "r²SCAN+rVV10 force constants in VASP, 4 runs (100 atoms): 365 to 734 s each on 16 vCPUs (AMD EPYC, Intel Xeon).", "r²SCAN+rVV10 elastic constants in VASP, 6 runs (100 atoms): 703 to 1,319 s each on 16 vCPUs (AMD EPYC, Intel Xeon).", "HSE06 levels in VASP, 4 runs (100 atoms): 161 to 201 s each on 16 vCPUs (AMD EPYC).", "r²SCAN optical spectrum in VASP, 4 runs (100 atoms): 508 to 780 s each on 16 vCPUs (AMD EPYC)."]}